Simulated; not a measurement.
{"material": "amorphous Zn₀.₆Al₀.₄O₀.₇₃N₀.₃₁ on 4H-SiC", "family": "amorphous insulators on GaN and silicon carbide", "design": {"channel": "4H-SiC", "host": "Zn", "guest": "Al", "share": 0.4, "nitrogen": 0.3}, "what": "one cell of amorphous Zn₀.₆Al₀.₄O₀.₇₃N₀.₃₁", "formula": "Al28Zn42N22O51", "method": "Quenched from the melt with the learned potential PET-MAD, which also gave the vibrations, and relaxed with its cell in r²SCAN (our DFT code). The gap with vibrations is from one snapshot, so its difference from the gap at rest is noisy. A gap is at Γ. It passes over one filled level for every 20 anions, and up to as many empty ones that are spread over fewer than ten atoms. The optical permittivity is from r²SCAN in VASP.", "check_against_measurements": {"summary": "Barriers for holes were compared with 18 photoemission values from three groups, mostly of simple oxides on GaN. A change of insulator within one group's values was 0.63 eV off, against 1.03 eV for predicting no change, but among the metal oxides alone it was hardly better than predicting no change. Barriers for electrons failed the same check (1.6 eV off, no better than no change), and oxynitrides, the interface's own dipole and the other properties are unchecked.", "properties": {"barrier for holes": {"bar": "missed, with an error in a change of 0.63 eV, where 0.5 was allowed and predicting no change gives 1.03", "least_change_taken_as_resolved": "0.65 eV"}}, "failed": {"barrier for electrons": "an error in a change of 1.63 eV, against a bar of 0.50 and 1.60 for predicting no change"}}, "known_limit": "Against 12 measured cases on GaN and SiC, ten of this method's conduction edges were within about 0.8 eV, as often high as low. MgO's was about 3 eV too low, and that of an oxide of Al and Ti 1.5 eV too high. So a change in the barrier for electrons between insulators was no better than predicting none.", "caveats": ["By our own rule, a cell is partly crystallised if its cations' strongest Bragg peak is over half a perfect crystal's. Glassy ones have 0.15 to 0.4 of it, and some lie between.", "The hybrid's gaps of these glasses can miss those of real films by about 2 eV either way. Silica's is 9.9 eV against a measured 8.9 (Afanas'ev and Stesmans, 2000), and MgO's barriers on GaN are 2.3 eV for holes and 0.1 for electrons, against a measured 1.2 and 2.8 (Supardan and colleagues, 2019)."], "quench_ps": 15.3, "partly_crystallised": false, "density_g_cm3": 3.91, "optical_permittivity_zz": 3.611, "gap_ev": {"r2scan": 1.806, "hse06": 2.809, "dielectric_dependent_pbe0": 3.759, "dielectric_dependent_pbe0_with_vibrations": 3.666}, "cations": {"Al": {"anions_around": 4.071, "median_bond_angstrom": 1.798}, "Zn": {"anions_around": 3.214, "median_bond_angstrom": 1.95}}, "largest_force_left_ev_angstrom": 0.015, "structure_from_learned_potential": {"lattice_angstrom": [[12.523, 0.0, 0.0], [0.0, 12.523, 0.0], [0.0, 0.0, 12.523]], "sites_fractional": [["Zn", 0.0452, 0.9677, 0.335], ["O", 0.9718, 0.868, 0.9214], ["O", 0.0016, 0.1218, 0.9262], ["N", 0.7961, 0.5443, 0.2208], ["O", 0.3047, 0.9237, 0.7157], ["Al", 0.3279, 0.0271, 0.8089], ["Zn", 0.1913, 0.5037, 0.3556], ["Al", 0.5979, 0.5709, 0.9935], ["Al", 0.7985, 0.2301, 0.2262], ["O", 0.0366, 0.3451, 0.4956], ["Zn", 0.4987, 0.0372, 0.6482], ["N", 0.6309, 0.8528, 0.4556], ["N", 0.2251, 0.2555, 0.6523], ["Al", 0.7928, 0.6432, 0.1092], ["O", 0.6706, 0.6802, 0.0405], ["N", 0.5582, 0.3041, 0.8493], ["O", 0.2789, 0.1503, 0.0195], ["O", 0.8106, 0.9433, 0.3194], ["Al", 0.3813, 0.6672, 0.071], ["Zn", 0.9086, 0.4697, 0.746], ["O", 0.6836, 0.3117, 0.2349], ["Al", 0.3743, 0.2608, 0.6879], ["Al", 0.4678, 0.4186, 0.8513], ["Zn", 0.7392, 0.9788, 0.8488], ["Al", 0.8274, 0.6563, 0.6121], ["Zn", 0.2021, 0.6886, 0.1936], ["O", 0.4871, 0.5743, 0.0769], ["O", 0.2937, 0.5647, 0.1149], ["Zn", 0.0646, 0.8723, 0.0507], ["N", 0.0915, 0.7739, 0.671], ["O", 0.9088, 0.7309, 0.3355], ["Al", 0.2945, 0.0162, 0.0427], ["Zn", 0.8596, 0.0147, 0.1364], ["O", 0.0613, 0.6493, 0.8496], ["Zn", 0.4564, 0.1675, 0.4624], ["O", 0.6597, 0.3628, 0.4755], ["Al", 0.6527, 0.5004, 0.5071], ["O", 0.0991, 0.7191, 0.0769], ["O", 0.515, 0.9319, 0.2765], ["Zn", 0.8586, 0.756, 0.9299], ["O", 0.403, 0.394, 0.9777], ["N", 0.3734, 0.7834, 0.5024], ["N", 0.5526, 0.1683, 0.1034], ["Zn", 0.3672, 0.793, 0.658], ["Zn", 0.5428, 0.1466, 0.8299], ["Zn", 0.8155, 0.611, 0.3536], ["N", 0.0667, 0.0415, 0.6679], ["N", 0.5456, 0.5521, 0.8514], ["Zn", 0.6394, 0.2492, 0.3803], ["O", 0.0734, 0.4729, 0.252], ["O", 0.8285, 0.0706, 0.7635], ["Al", 0.0416, 0.3793, 0.9425], ["Zn", 0.7037, 0.3177, 0.8074], ["N", 0.9778, 0.0983, 0.3938], ["O", 0.5337, 0.8473, 0.0633], ["O", 0.3664, 0.9695, 0.93], ["O", 0.369, 0.403, 0.7482], ["N", 0.8864, 0.6118, 0.9963], ["Zn", 0.525, 0.2649, 0.9922], ["O", 0.7921, 0.7813, 0.1508], ["Al", 0.0793, 0.6289, 0.7091], ["O", 0.6454, 0.9927, 0.6771], ["Zn", 0.9856, 0.2559, 0.384], ["O", 0.691, 0.2273, 0.6643], ["Al", 0.5503, 0.2734, 0.2026], ["O", 0.9073, 0.3057, 0.2647], ["Al", 0.6712, 0.0934, 0.0552], ["Zn", 0.731, 0.8941, 0.5628], ["Zn", 0.1697, 0.463, 0.1373], ["Zn", 0.1616, 0.9097, 0.664], ["Zn", 0.6609, 0.7731, 0.7921], ["N", 0.4783, 0.2106, 0.3161], ["O", 0.8494, 0.7931, 0.5869], ["Al", 0.604, 0.3195, 0.6012], ["O", 0.7174, 0.6535, 0.7071], ["N", 0.1933, 0.6575, 0.3456], ["Zn", 0.1479, 0.3766, 0.7206], ["Al", 0.3114, 0.5228, 0.672], ["Al", 0.6654, 0.5317, 0.7593], ["O", 0.3614, 0.9862, 0.1578], ["Al", 0.8745, 0.835, 0.2504], ["Al", 0.7436, 0.0949, 0.6561], ["Zn", 0.0424, 0.806, 0.8101], ["O", 0.752, 0.1519, 0.339], ["Zn", 0.6588, 0.9169, 0.3163], ["N", 0.7309, 0.8403, 0.908], ["Zn", 0.8997, 0.2082, 0.9983], ["O", 0.131, 0.2774, 0.9742], ["Zn", 0.4609, 0.8516, 0.9254], ["Zn", 0.0365, 0.4808, 0.5604], ["Al", 0.4472, 0.6636, 0.826], ["Al", 0.1599, 0.142, 0.7078], ["Al", 0.4435, 0.8726, 0.1697], ["N", 0.4667, 0.2793, 0.5729], ["O", 0.5615, 0.5789, 0.4361], ["O", 0.2038, 0.0975, 0.8306], ["Al", 0.4008, 0.4604, 0.1096], ["O", 0.6522, 0.0877, 0.9154], ["Zn", 0.6213, 0.7116, 0.4419], ["O", 0.9081, 0.3662, 0.9932], ["O", 0.6934, 0.4717, 0.0277], ["O", 0.3561, 0.7644, 0.1667], ["O", 0.2987, 0.3646, 0.1576], ["O", 0.6243, 0.4588, 0.6432], ["O", 0.5105, 0.4048, 0.1825], ["Zn", 0.9724, 0.045, 0.7979], ["Al", 0.0395, 0.6226, 0.9872], ["Zn", 0.0564, 0.7176, 0.3592], ["O", 0.0225, 0.3814, 0.8038], ["Al", 0.1413, 0.1301, 0.9615], ["Zn", 0.4755, 0.8899, 0.4525], ["Zn", 0.4166, 0.6415, 0.4829], ["O", 0.706, 0.9639, 0.1046], ["Al", 0.6774, 0.831, 0.0506], ["Zn", 0.4691, 0.0816, 0.2194], ["O", 0.7996, 0.0447, 0.5358], ["N", 0.4163, 0.1273, 0.7483], ["O", 0.3842, 0.711, 0.9408], ["Zn", 0.2337, 0.7847, 0.4399], ["N", 0.092, 0.8619, 0.4341], ["Zn", 0.2797, 0.2986, 0.0171], ["O", 0.0931, 0.493, 0.0054], ["N", 0.8043, 0.1535, 0.1021], ["O", 0.3851, 0.5179, 0.5556], ["N", 0.2666, 0.3754, 0.3992], ["Zn", 0.6692, 0.4603, 0.1879], ["O", 0.7661, 0.5873, 0.4982], ["O", 0.5071, 0.7867, 0.7839], ["O", 0.1554, 0.9954, 0.0296], ["Al", 0.8198, 0.4751, 0.9598], ["N", 0.1661, 0.5179, 0.6591], ["Zn", 0.3438, 0.3018, 0.2918], ["O", 0.9725, 0.9185, 0.1864], ["Zn", 0.9268, 0.4555, 0.2296], ["Zn", 0.1865, 0.3089, 0.5096], ["N", 0.7763, 0.4523, 0.819], ["O", 0.352, 0.6443, 0.7285], ["N", 0.9486, 0.5785, 0.6442], ["O", 0.4488, 0.0284, 0.508], ["Al", 0.835, 0.0589, 0.4011], ["Zn", 0.9986, 0.8175, 0.5515], ["Zn", 0.0152, 0.0633, 0.533], ["Zn", 0.3905, 0.3846, 0.489]]}, "structure_after_r2scan": {"lattice_angstrom": [[12.358, 0.22, -0.008], [0.22, 12.448, -0.111], [-0.008, -0.111, 12.775]], "sites_fractional": [["Zn", 0.0417, 0.9606, 0.3261], ["O", 0.9652, 0.8607, 0.9351], ["O", 0.0011, 0.1248, 0.911], ["N", 0.7912, 0.5469, 0.2231], ["O", 0.3113, 0.9282, 0.7156], ["Al", 0.3341, 0.0305, 0.8104], ["Zn", 0.1925, 0.5096, 0.3589], ["Al", 0.596, 0.5714, 0.9931], ["Al", 0.8051, 0.2314, 0.2274], ["O", 0.0358, 0.3468, 0.4933], ["Zn", 0.4895, 0.0393, 0.6391], ["N", 0.6255, 0.8482, 0.4511], ["N", 0.2302, 0.256, 0.6473], ["Al", 0.7908, 0.641, 0.1114], ["O", 0.6688, 0.6802, 0.04], ["N", 0.5612, 0.3033, 0.8521], ["O", 0.2838, 0.15, 0.006], ["O", 0.8089, 0.9427, 0.318], ["Al", 0.3749, 0.6704, 0.0712], ["Zn", 0.9091, 0.4721, 0.7499], ["O", 0.6858, 0.3143, 0.2347], ["Al", 0.3788, 0.2613, 0.6867], ["Al", 0.4659, 0.4184, 0.8546], ["Zn", 0.754, 0.9733, 0.8535], ["Al", 0.8212, 0.6549, 0.6128], ["Zn", 0.1989, 0.6896, 0.2], ["O", 0.484, 0.5756, 0.075], ["O", 0.2902, 0.569, 0.1182], ["Zn", 0.0701, 0.8718, 0.0497], ["N", 0.0849, 0.7759, 0.6813], ["O", 0.9068, 0.7296, 0.3359], ["Al", 0.2959, 0.018, 0.0387], ["Zn", 0.8621, 0.0103, 0.136], ["O", 0.0572, 0.6489, 0.8533], ["Zn", 0.4583, 0.1686, 0.4559], ["O", 0.664, 0.3592, 0.4777], ["Al", 0.6531, 0.4977, 0.5091], ["O", 0.1019, 0.7177, 0.078], ["O", 0.5148, 0.9357, 0.2732], ["Zn", 0.8551, 0.7481, 0.9339], ["O", 0.3979, 0.3966, 0.9772], ["N", 0.3726, 0.7838, 0.5092], ["N", 0.5549, 0.1703, 0.1016], ["Zn", 0.3787, 0.7938, 0.6622], ["Zn", 0.5536, 0.145, 0.8245], ["Zn", 0.8106, 0.6128, 0.356], ["N", 0.0761, 0.0418, 0.6587], ["N", 0.5431, 0.5513, 0.8536], ["Zn", 0.6397, 0.2516, 0.377], ["O", 0.0725, 0.488, 0.2545], ["O", 0.829, 0.0538, 0.7533], ["Al", 0.0414, 0.3786, 0.9439], ["Zn", 0.7074, 0.3165, 0.8096], ["N", 0.9812, 0.0937, 0.3923], ["O", 0.533, 0.8506, 0.0655], ["O", 0.3685, 0.9684, 0.9276], ["O", 0.3705, 0.4032, 0.7491], ["N", 0.8866, 0.607, 0.0007], ["Zn", 0.5276, 0.2623, 0.9894], ["O", 0.7894, 0.7802, 0.1518], ["Al", 0.0758, 0.629, 0.715], ["O", 0.6387, 0.9924, 0.6675], ["Zn", 0.9866, 0.2505, 0.3875], ["O", 0.696, 0.2255, 0.6671], ["Al", 0.5532, 0.2766, 0.2002], ["O", 0.9146, 0.306, 0.2659], ["Al", 0.6785, 0.0966, 0.0523], ["Zn", 0.7227, 0.8934, 0.5584], ["Zn", 0.1657, 0.4661, 0.1396], ["Zn", 0.1651, 0.9035, 0.6766], ["Zn", 0.6593, 0.7739, 0.7907], ["N", 0.4841, 0.2144, 0.3134], ["O", 0.8418, 0.7908, 0.5879], ["Al", 0.6094, 0.3172, 0.6005], ["O", 0.7097, 0.6515, 0.7045], ["N", 0.1976, 0.6653, 0.3508], ["Zn", 0.1504, 0.3762, 0.7214], ["Al", 0.3114, 0.5228, 0.6747], ["Al", 0.6622, 0.5309, 0.7589], ["O", 0.3596, 0.9938, 0.1551], ["Al", 0.8726, 0.8316, 0.2496], ["Al", 0.7415, 0.0883, 0.6516], ["Zn", 0.0337, 0.8096, 0.8175], ["O", 0.7584, 0.1555, 0.3368], ["Zn", 0.6571, 0.9148, 0.3202], ["N", 0.7265, 0.8371, 0.9078], ["Zn", 0.9022, 0.2055, 0.9981], ["O", 0.1263, 0.2738, 0.9827], ["Zn", 0.4653, 0.8489, 0.9287], ["Zn", 0.0345, 0.4802, 0.5644], ["Al", 0.4411, 0.6639, 0.8291], ["Al", 0.1694, 0.1404, 0.6982], ["Al", 0.4412, 0.8762, 0.17], ["N", 0.4717, 0.2757, 0.5729], ["O", 0.5567, 0.5731, 0.4376], ["O", 0.2053, 0.1019, 0.8239], ["Al", 0.3983, 0.4626, 0.1077], ["O", 0.6676, 0.0939, 0.914], ["Zn", 0.6115, 0.7067, 0.4385], ["O", 0.9079, 0.364, 0.9921], ["O", 0.6924, 0.47, 0.0288], ["O", 0.3531, 0.7698, 0.1669], ["O", 0.2983, 0.3662, 0.1565], ["O", 0.6258, 0.4574, 0.6429], ["O", 0.5087, 0.4089, 0.1824], ["Zn", 0.9769, 0.0629, 0.7768], ["Al", 0.0407, 0.6222, 0.9888], ["Zn", 0.0543, 0.719, 0.3659], ["O", 0.0264, 0.3817, 0.8077], ["Al", 0.1411, 0.1305, 0.9524], ["Zn", 0.4688, 0.8902, 0.4532], ["Zn", 0.4095, 0.6378, 0.4866], ["O", 0.7116, 0.9653, 0.0969], ["Al", 0.6776, 0.832, 0.0501], ["Zn", 0.4737, 0.0849, 0.2133], ["O", 0.7921, 0.0415, 0.5289], ["N", 0.4208, 0.1293, 0.7498], ["O", 0.3792, 0.7137, 0.9435], ["Zn", 0.2295, 0.7923, 0.4513], ["N", 0.0834, 0.8696, 0.4461], ["Zn", 0.2785, 0.2982, 0.0188], ["O", 0.0969, 0.491, 0.0053], ["N", 0.8112, 0.1536, 0.1039], ["O", 0.3844, 0.5156, 0.5597], ["N", 0.2673, 0.3773, 0.3995], ["Zn", 0.6665, 0.463, 0.187], ["O", 0.7649, 0.5847, 0.4988], ["O", 0.5022, 0.7843, 0.786], ["O", 0.1549, 0.9987, 0.0246], ["Al", 0.8184, 0.4737, 0.9606], ["N", 0.165, 0.5171, 0.6612], ["Zn", 0.3467, 0.3081, 0.2897], ["O", 0.9749, 0.9105, 0.1889], ["Zn", 0.9265, 0.4562, 0.2341], ["Zn", 0.1893, 0.3114, 0.5087], ["N", 0.7757, 0.4533, 0.8213], ["O", 0.3485, 0.6454, 0.7306], ["N", 0.9454, 0.5797, 0.6496], ["O", 0.4336, 0.0319, 0.5021], ["Al", 0.8368, 0.0583, 0.4008], ["Zn", 0.9922, 0.8174, 0.5622], ["Zn", 0.0367, 0.0355, 0.5186], ["Zn", 0.392, 0.3823, 0.4901]]}, "run_times": ["r²SCAN and HSE06 on the channel's crystal in our DFT code (8 atoms): 8 s on 16 vCPUs (Intel Xeon).", "melt, quench and vibrations of the glass with PET-MAD, 6 runs (143 atoms): 1,953 to 4,898 s each on 4 vCPUs (AMD EPYC, Intel Xeon).", "r²SCAN relaxation of the glass in our DFT code, 6 runs (143 atoms): 219 to 388 s each on 16 vCPUs (AMD EPYC, Intel Xeon).", "levels of the glass in our DFT code, once with HSE06 and twice with dielectric-dependent PBE0, 6 runs (143 atoms): 472 to 660 s each on 16 vCPUs (AMD EPYC).", "melt and quench of the insulator on the channel with PET-MAD, 10 runs (311 atoms): 677 to 2,107 s each on 16 vCPUs (AMD EPYC, Intel Xeon).", "r²SCAN relaxation of the stack in our DFT code, 10 runs (407 atoms): 187 to 512 s each on 16 vCPUs (AMD EPYC)."]}